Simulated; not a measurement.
{"formula": "Sc4Mo2Ge3C3", "space_group": "C2/c", "property": "plasma frequency and Fermi velocity", "method": {"name": "r²SCAN", "program": "The DFT code and BoltzTraP2 26.3.1", "known_error": "In our tests on 28 metals, its plasma frequencies missed the measured ones by 13% in the median and were mostly too high, most of all in the magnets Fe and FeSn, at 1.7 and 2.6 times the measured."}, "notes": ["BoltzTraP2 interpolated the bands from 9576 irreducible k-points. The sums over the Fermi surface are at 300 K, without spin–orbit coupling. The plasma frequency is Drude's, unscreened. All electrons are taken to have one mean free path λ, which isn't calculated. Correlations that make electrons heavier are left out."], "values": {"plasma_frequency_eV": 2.11, "rms_fermi_velocity_1e5_m_per_s": 3.21, "resistivity_times_mean_free_path_1e-16_ohm_m2": 40.6, "lowest_plasma_frequency_eV": 1.54, "highest_plasma_frequency_eV": 2.53, "resistivity_times_mean_free_path_along_best_axis_1e-16_ohm_m2": 32.6, "resistivity_times_mean_free_path_along_worst_axis_1e-16_ohm_m2": 57.6}, "structure": {"cell": {"a": 9.669, "b": 5.626, "c": 13.593, "beta": 103.65}, "sites": [["Sc", "8f", 0.1149, 0.0757, 0.0969], ["Sc", "8f", 0.2138, 0.0888, 0.4028], ["Mo", "8f", 0.0635, 0.4117, 0.9218], ["Ge", "4e", 0, 0.8557, 0.25], ["Ge", "8f", 0.1393, 0.4481, 0.2488], ["C", "4c", 0.25, 0.25, 0], ["C", "8f", 0.0795, 0.2609, 0.4998]], "relaxed_in": "r²SCAN", "starting_structure": "a calculated one from the Open Quantum Materials Database"}, "ground_state": {"method": "r²SCAN", "program": "dft", "energy_above_hull_meV_per_atom": 0, "magnetic_order": "none"}, "notes_on_the_results": {"notes": ["The plasma frequency is 2.53 eV along a, 2.14 along b and 1.54 normal to the ab plane, with a root mean square of 2.11. On their own k-mesh, these sums have 0.25 states per eV and atom at the Fermi level.", "The resistivity times λ is 32.6 × 10⁻¹⁶ Ω m² along a, 38.8 along b and 57.6 normal to the ab plane, with a harmonic mean of 40.6."]}, "run_times": {"this_property": ["r²SCAN single point with band energies, 24 runs (24 atoms, 144 k-points): from 26 s (bands at 70 k-points) to 3.0 min (bands at 846 k-points) on 16 vCPUs, summing to 40 min.", "BoltzTraP2, band interpolation and Boltzmann transport, 4 runs (24 atoms, 8 bands): from 2 s (70 irreducible k-points) to 7 s (1,248 irreducible k-points) on 4 vCPUs (AMD EPYC), summing to 15 s.", "BoltzTraP2, band interpolation and Boltzmann transport, 2 runs (24 atoms, 8 bands): 27 s (3,383 irreducible k-points) and 5.0 min (9,576 irreducible k-points) on 32 vCPUs (AMD EPYC).", "Together these used 14 vCPU-hours."]}}